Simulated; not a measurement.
{"formula": "Sr2RuO4", "space_group": "I4/mmm", "property": "sound speeds, the Debye temperature, and rough estimates of the thermal conductivity", "method": {"name": "Christoffel's equation for sound, starting from the crystal as relaxed in PBE", "program": "dft", "run_in": "PBE", "by_quantity": ["Debye temperature, longitudinal speed of sound, transverse speed of sound: PBE, from the elastic constants"], "in_general": "The elastic constants, from strained cells in the ground state's own method, give the speeds and the Debye temperature. Cahill's model gives the conductivity of a glass, and Slack's formula a rough one for the crystal, with no scattering calculated and the anharmonicity guessed from Poisson's ratio. In our test on 51 measured crystals, with r²SCAN's elastic constants, Slack's was typically off by a factor of 2.6, either way. The ground state's own program gives the stresses. Our own scripts fit the elastic constants to them, and apply the published formulas."}, "structure": {"cell": {"a": 3.878, "c": 12.89}, "sites": [["Sr", "4e", 0, 0, 0.3523], ["Ru", "2a", 0, 0, 0], ["O", "4c", 0, 0.5, 0], ["O", "4e", 0, 0, 0.1625]], "relaxed_in": "PBE", "starting_structure": "a measured one from the Crystallography Open Database"}, "values": {"longitudinal_sound_speed_of_a_polycrystal_in_km/s": 6.11, "shear_sound_speed_of_a_polycrystal_in_km/s": 3.24, "Debye_mean_of_the_sound_speeds_in_km/s": 3.61, "highest_sound_speed_in_any_direction_in_km/s": 6.37, "lowest_sound_speed_in_any_direction_in_km/s": 2.81, "acoustic_impedance_of_a_polycrystal_in_MRayl": 35.6, "Debye_temperature_from_the_elastic_constants_in_K": 447, "least_lattice_thermal_conductivity_at_300_K_by_Cahill's_model_in_W/(m_K)": 1.04, "lattice_thermal_conductivity_at_300_K_by_Slack's_formula_in_W/(m_K)": null}, "notes_on_the_results": {"notes": ["Sound, from the elastic constants by the DFT code's PBE: in a polycrystal 6.11 km/s lengthwise and 3.24 in shear, from a bulk modulus of 136 GPa, a shear modulus of 61.2 GPa and a density of 5.83 g/cm³. Its acoustic impedance is 35.6 MRayl.", "The three waves' speeds in km/s are 6.24, 3.25 and 3.09 along a; 6.20, 3.25 and 3.25 along c. Over all directions they range from 2.81 to 6.37.", "Debye temperature: 447 K, from a mean speed of 3.61 km/s, which is over the single crystal's directions and weights the slowest waves most.", "Cahill's model gives 1.04 W/(m K) at 300 K for the conductivity that its lattice would have as a glass, which is roughly the least that it could have.", "In PBE it is a metal, whose electrons carry and scatter heat, so Slack's estimate is left out."]}, "run_times": {"this_calculation": ["PBE relaxation in a fixed cell for the elastic constants, 4 runs (7 atoms, 18×18×18 k-mesh, 5 steps): 28 s to 1.7 min each on 16 vCPUs (AMD EPYC), summing to 4.7 min."]}}